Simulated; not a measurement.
{"formula": "Li4Sr3Si2N6", "space_group": "C2/m", "property": "orbital make-up of the electronic states", "method": {"name": "r²SCAN, with Löwdin's projections of the states", "program": "our DFT code", "known_error": "In our tests on 61 crystals, our DFT code and VASP agreed within 0.05 eV on a centre and 1 point on a share nine times in ten, but another choice of orbitals often changes a share by 10 to 60% of itself, and typically moves a centre by 0.1 eV, or by 0.3 for an early metal's d and 0.7 for a metal's p."}, "notes": ["Our DFT code projects the states on free atoms' orbitals, made orthogonal by Löwdin's method, and our own script averages over energy, so counts and shares are approximate.", "A shell's centre is the mean energy of the middle 80% of its filled states, over all its element's atoms, and its marks are the means around their 10% and 90% points. Its count includes its share of the bonds, so a formally empty shell has one too.", "What a shell has below the lowest energy that is counted, as in the 2s bands of N, O and F, is left out, so its count can be short.", "Energies are from the valence-band top, and states are counted down to −12 eV. A shell may have gaps between its marks, so its centre is a mean and needn't be a level. Weight in a distant band can pull a mark far out, and the centre too.", "The shares of the highest filled and the lowest empty state are means over any states that are degenerate with them. Those within 0.3 eV can differ, since a flatter band nearby can outweigh that state.", "The rest of the states lies in shells that aren't named, such as most elements' outer s, or in no orbital, as between the atoms. Most metals' empty p shells aren't projected on, so their neighbours' counts and shares take in part of that weight.", "The empty d shell of Sr is projected on for the shares, and not for the counts.", "The d shell of Sr is wide enough to take in part of the neighbours' states, so its weight in the filled states can be too high.", "The remaining notes are on the crystal's structure and ground state.", "The gap in r²SCAN is typically 20 to 30% too narrow, by our tests."], "structure": {"cell": {"a": 6.116, "b": 9.649, "c": 6.193, "beta": 89.73}, "sites": [["Li", "8j", 0.1382, 0.324, 0.1206], ["Sr", "2a", 0, 0, 0], ["Sr", "4h", 0, 0.1919, 0.5], ["Si", "4i", 0.39, 0, 0.3277], ["N", "4i", 0.3185, 0, 0.6212], ["N", "8j", 0.1991, 0.3499, 0.7956]], "relaxed_in": "r²SCAN", "starting_structure": "a calculated one from the Materials Project"}, "values": {"filled_shells": {"Si 3p": {"electrons_per_atom": 1.1, "centre_eV": -3.9, "lower_mark_eV": -4.9, "upper_mark_eV": -2.4}, "N 2p": {"electrons_per_atom": 4.7, "centre_eV": -2.22, "lower_mark_eV": -5.0, "upper_mark_eV": -0.7}}, "shares_within_0.3_eV_of_the_valence_band_top_percent": {"N 2p": 91, "Sr 4d": 5, "the rest": 4}, "shares_within_0.3_eV_of_the_conduction_band_bottom_percent": {"Sr 4d": 75, "N 2p": 7, "Si 3p": 3, "the rest": 15}, "shares_of_the_highest_filled_state_percent": {"N 2p": 94, "Sr 4d": 2, "the rest": 4}, "shares_of_the_lowest_empty_state_percent": {"Sr 4d": 78, "N 2p": 7, "Si 3p": 2, "the rest": 13}}, "ground_state": {"method": "r²SCAN", "program": "our DFT code", "energy_above_hull_meV_per_atom": 0, "magnetic_order": "none"}, "run_times": {"this_property": ["Our DFT code, r²SCAN single point with density of states, 2 runs (15 atoms, 100 k-points, 1,089-point k-mesh for the density of states): 15 to 22 s each on 16 vCPUs (AMD EPYC).", "Of these, the runs added for the analysis of the shells (methods run: r²SCAN) used 5.9 vCPU-minutes.", "Of these, the runs added for the analysis of the band edges (methods run: r²SCAN) used 4.0 vCPU-minutes.", "A calculation may also rest on runs that weren't added for it."]}}